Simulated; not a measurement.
{"formula": "Hf2SbAs", "space_group": "R3m", "property": "orbital make-up of the electronic states", "method": {"name": "r²SCAN, with Löwdin's projections of the states", "program": "our DFT code", "known_error": "In our tests on 61 crystals, our DFT code and VASP agreed within 0.05 eV on a centre and 1 point on a share nine times in ten, but another choice of orbitals often changes a share by 10 to 60% of itself, and typically moves a centre by 0.1 eV, or by 0.3 for an early metal's d and 0.7 for a metal's p."}, "notes": ["Our DFT code projects the states on free atoms' orbitals, made orthogonal by Löwdin's method, and our own script averages over energy, so counts and shares are approximate.", "A shell's centre is the mean energy of the middle 80% of its filled states, over all its element's atoms, and its marks are the means around their 10% and 90% points. Its count includes its share of the bonds, so a formally empty shell has one too.", "Energies are from the Fermi level, and states are counted down to −17 eV. A shell may have gaps between its marks, so its centre is a mean and needn't be a level. Weight in a distant band can pull a mark far out, and the centre too.", "Densities of states are of both spins, and are converged to about 5%, except beside narrow peaks and in dips. Those at the Fermi level are averaged over about 0.1 eV, so beside a steep edge they take in its tail.", "The rest of the states lies in shells that aren't named, such as most elements' outer s, or in no orbital, as between the atoms. Most metals' empty p shells aren't projected on, so their neighbours' counts and shares take in part of that weight.", "These states are calculated without spin–orbit coupling, which would split Hf 5d and Sb 5p."], "caution": "The crystal's structure or ground state is in some doubt; see the notes after the results.", "structure": {"cell": {"a": 3.845, "c": 20.312}, "sites": [["Hf", "3a", 0, 0, 0], ["Hf", "3a", 0, 0, 0.1885], ["Sb", "3a", 0, 0, 0.4268], ["As", "3a", 0, 0, 0.5959]], "relaxed_in": "r²SCAN", "starting_structure": "a calculated one from the Alexandria database"}, "values": {"filled_shells": {"Hf 5d": {"electrons_per_atom": 3.2, "centre_eV": -3.15, "lower_mark_eV": null, "upper_mark_eV": -0.8}, "Sb 5s": {"electrons_per_atom": 1.5, "centre_eV": -10.21, "lower_mark_eV": -11.1, "upper_mark_eV": -7.6}, "Sb 5p": {"electrons_per_atom": 3.6, "centre_eV": -3.41, "lower_mark_eV": -5.7, "upper_mark_eV": -1.6}, "As 4s": {"electrons_per_atom": 1.4, "centre_eV": -12.57, "lower_mark_eV": -13.4, "upper_mark_eV": -10.4}, "As 4p": {"electrons_per_atom": 3.7, "centre_eV": -4.61, "lower_mark_eV": -6.3, "upper_mark_eV": -2.9}}, "states_at_the_fermi_level_per_eV_per_atom": 0.065, "mean_states_per_eV_per_atom_in_ranges_from_the_fermi_level": {"−1.5 to 0 eV": 0.39, "−0.3 to 0 eV": 0.064, "0 to 0.3 eV": 0.24, "0 to 1.5 eV": 0.59}, "shares_at_the_fermi_level_percent": {"Hf 5d": 89, "Sb 5p": 4, "As 4p": 2, "the rest": 4}, "states_at_the_fermi_level_per_eV_per_atom_of_its_element": {"Hf 5d": 0.12, "Sb 5s": 0.001, "Sb 5p": 0.011, "As 4s": 0.0, "As 4p": 0.006}}, "ground_state": {"method": "r²SCAN", "program": "our DFT code", "energy_above_hull_meV_per_atom": 52, "magnetic_order": "none"}, "notes_on_the_results": {"notes": ["Part of Hf 5d lies far down, among the s bands, which pull its lower mark down to −8.4 eV, so that isn't given as a value.", "Within 1.5 eV of the Fermi level the density of states, per eV and atom and averaged over about 0.1 eV, is highest (0.86) at +1.15 eV. Within 1.5 eV of the Fermi level it is lowest (0.041) at −0.10 eV.", "The remaining notes are on the crystal's structure and ground state.", "The crystal lies 52 meV per atom above another structure of this formula, one built by analogy with a form of Hf₂SbP, in space group P6_3/mmc."]}, "run_times": {"this_property": ["Our DFT code, r²SCAN single point with density of states (4 atoms, 11×11×11 k-mesh, 20×20×20 k-mesh for the density of states): 39 s on 16 vCPUs (Intel Xeon)."]}}